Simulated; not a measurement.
{"formula": "TlBiPo2", "space_group": "R-3m", "property": "lattice thermal conductivity", "of": {"temperature_K": 600}, "method": {"name": "the phonons' Boltzmann equation with three-phonon, four-phonon and isotope scattering but none by electrons, and wave-like tunnelling between branches, on forces from r²SCAN+rVV10", "program": "The DFT code, phono3py 4.13 and FourPhonon 1.3, with our own scripts for the force constants", "known_error": "In our tests near 300 K, some in PBEsol, crystals that were too anharmonic for this method or had imaginary modes came out at 0.3 to 4 times the measured value."}, "notes": ["The crystal is taken as perfectly ordered, and any mixing of its elements on one kind of site, as in a solid solution, would usually lower the conductivity, and greatly if their masses differ widely.", "As calculated, the crystal has no gap, or one of under 0.1 eV. Heat that electrons carry, which is most of a good metal's, is left out, and so is their scattering of phonons.", "Po is taken as one isotope, and the defects that radioactive decay leaves in a real crystal, which lower its conductivity, are left out.", "Wavevectors q are in the reciprocal axes of the conventional cell.", "The vibrations are calculated without spin–orbit coupling, which can shift them with such heavy atoms.", "The remaining notes are on the crystal's structure and ground state.", "Nearly all the compounds of Po from which the hull is built are copies of like elements' compounds, so a missing competing phase is likelier than usual.", "Without spin–orbit coupling, the gap in r²SCAN+rVV10 of a compound of Pb, Bi or Po can be far wider than the real one, as it is in PbTe and Bi₂Te₃."], "caution": "Some of these results are doubtful; see the notes after them.", "structure": {"cell": {"a": 4.625, "c": 23.704}, "sites": [["Tl", "3a", 0, 0, 0], ["Bi", "3b", 0, 0, 0.5], ["Po", "6c", 0, 0, 0.2435]], "relaxed_in": "r²SCAN+rVV10", "starting_structure": "a guess, made by putting other elements into another crystal's structure, with its cell estimated from like compounds, by learned potentials and a fit to DFT's volumes"}, "values": {"conductivity_W_per_m_K": null}, "ground_state": {"method": "r²SCAN+rVV10", "program": "dft", "energy_above_hull_meV_per_atom": 0, "magnetic_order": "none"}, "notes_on_the_results": {"notes": ["The conductivity isn't settled, since in displacements as large as thermal motion's at 600 K the cubic forces are 39.7% of the harmonic ones, and we trust force constants of the lattice at rest only up to 30%. The fitted force constants give no imaginary phonon.", "Its phonons' widths are on average 11.8% of their frequencies, where we trust this perturbation theory only up to 8%. Without four-phonon scattering, whose calculated rates are unsure once they are so high, the mean width would be 7.4%. The solution itself came to 0.61 W/(m K), as a mean over directions. That and the figures below may be far off, and count as no values. In our tests, crystals that were too anharmonic mostly came out at 0.4 to 0.9 times their measured conductivities, but CuI at 4 times. The force constants were fitted to the forces in 108 randomly displaced supercells, without the long-range forces of Born charges, for which the crystal's gap in r²SCAN+rVV10 is too narrow.", "By direction, the solution came to 0.63 W/(m K) in the plane of a and b, and 0.58 along c.", "The heat capacity is 1.13 MJ/(m³ K). In displacements as large as classical thermal motion's, the cubic forces are 40% of the harmonic ones. The strongest bonds set that figure, which says little of a loosely held atom. Over all the modes, most of which carry little heat, the phonons' widths are on average 11.8% of their frequencies, and would be 7.4% without four-phonon scattering. Four-phonon collisions make 27% of the scattering of those that carry the heat.", "Half of the heat is carried by phonons below 27 cm⁻¹, and nine tenths below 64, in a spectrum that reaches 116. Half is carried by free paths of over 2.9 nm, in modes that hold 6.4% of the heat capacity. Half is carried by phonons that are faster than 1.3 km/s, and half by those that live longer than 2.1 ps. These medians follow whichever modes still carry the heat, so more scattering can raise them.", "By frequency, in steps of 10 cm⁻¹ from zero, the shares of the heat are 8, 24, 27, 19, 9, 4, 2, 3 and 3%, with 3% above 90. By branch, counted from the lowest at each wavevector, the first 6 carry 30, 25, 21, 7, 4 and 2%, and the other 6 together 10%.", "These are the 8 modes with the largest shares of the heat on this mesh of 3,969 wavevectors, each with its number of equivalent wavevectors, its frequency, speed and lifetime, and their joint share: branch 1 at q = (0, 1/21, 1/3), ×6, 6 cm⁻¹, 1.3 km/s, 50 ps, 1.4%; branch 3 at q = (1/21, 0, 0), ×6, 11 cm⁻¹, 2.9 km/s, 10 ps, 1.4%; branch 1 at q = (1/21, 0, 1/3), ×6, 6 cm⁻¹, 1.3 km/s, 41 ps, 1.1%; branch 3 at q = (0, 0, 1/3), ×2, 10 cm⁻¹, 2.0 km/s, 36 ps, 1.1%; branch 2 at q = (1/21, 1/21, 1/3), ×12, 11 cm⁻¹, 1.8 km/s, 11 ps, 0.8%; branch 2 at q = (1/21, 0, 0), ×6, 6 cm⁻¹, 1.9 km/s, 14 ps, 0.8%; branch 1 at q = (1/21, 0, 0), ×6, 6 cm⁻¹, 1.8 km/s, 16 ps, 0.8%; branch 3 at q = (1/21, 1/21, 0), ×6, 17 cm⁻¹, 2.5 km/s, 9.1 ps, 0.7%. The modes nearest Γ also stand for the longer waves that the mesh misses, so their shares, and those of the lowest frequencies, depend on the mesh. The four-phonon rates are sampled at random, so the lifetime and share of a mode that is scattered mostly that way can be far off.", "It would be 32% higher without four-phonon scattering, the same with one isotope of each element, and the same by relaxation times. Tunnelling between modes gives 27% of it, or 0.17 W/(m K), which is left out of the shares of the heat above. Our own correction for the longest sound waves, which phono3py's mesh samples poorly, gives 3% of the conductivity. In grains of 100 nm, whose walls scatter every phonon, it is 0.58 W/(m K), or 95% as much. That includes 0.16 W/(m K) of tunnelling, which was calculated again with the walls' scattering added to the modes' widths. Of the heat in those grains, tunnelling aside, half is carried below 28 cm⁻¹ and nine tenths below 66, and the lowest three branches carry 74%. With tunnelling, the conductivity within such a grain is 0.60 W/(m K) along a, 0.60 along b and 0.55 along c. Tunnelling isn't calculated again for the mean values without four-phonon scattering and with one isotope of each element, but is held at 0.17 W/(m K).", "By the fitted force constants, the lowest optical mode at Γ is 42 cm⁻¹, moving the atoms mostly along c, with 64% of its kinetic energy on Tl and 35% on Po; and the lowest mode of the waves that double the cell, at q = (0, 1/2, 1), is 18 cm⁻¹, with 37% of its kinetic energy on Tl, 32% on Bi and 31% on Po. Under 40 cm⁻¹ the fit can be off by tens of cm⁻¹, and can hide a weak instability. A mode can be low because its atoms are heavy, so these shares needn't show which atom is held most loosely.", "At 600 K its phonons are strongly damped. Heat then also shifts their frequencies, which is left out, and can change the value by a third or more.", "A separate calculation of its harmonic spectrum, by frozen waves, found no imaginary mode at its own wavevectors.", "The remaining notes are on the crystal's structure and ground state.", "Spin–orbit coupling takes the ground state's density of states at the Fermi level from 0.00 to 0.04 per eV per atom."]}, "run_times": {"this_property": ["Drawing of randomly displaced supercells: 1 s on 4 vCPUs (AMD EPYC).", "r²SCAN+rVV10 single point, 112 runs: from 19 s (16 atoms, 3×3×3 k-mesh) to 3.5 min (32 atoms, 18 k-points) on 16 vCPUs, summing to 1.7 h.", "phono3py and FourPhonon, phonon Boltzmann transport with three-phonon scattering and randomly sampled four-phonon processes, after a fit of force constants to given forces (4 atoms, 3,969 three-phonon q-points): 3.4 min on 16 vCPUs (AMD EPYC).", "Together these used 28 vCPU-hours."]}}